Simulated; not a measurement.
{"formula": "Sc3Ni4Ge2Si2", "space_group": "Immm", "property": "relaxed structure and formation energy", "method": {"name": "r²SCAN", "program": "dft", "known_error": "On alloys and other crystals with few anions or none in our tests, it missed measured formation enthalpies by 0.05 eV per atom and volumes by 1.5% on average. Its competing phases and elements may have used any of our builds. Put on one zero, their energies agreed within 0.13 meV per atom in nine of ten, but about one magnetic run in fifty ended in another state."}, "notes": ["A learned potential took the relaxation's first steps, and DFT finished it. No distortion of lower symmetry was looked for, except any that an order of spins or orbitals brings, so the crystal may be unstable against one.", "The hull is built from a list of measured and predicted phases of these elements, in the same method. Most of those were relaxed by a learned potential and then loosely by DFT, which in a few left the potential's cell as it was.", "In our tests the cohesive energies of 22 transition metals missed by 0.4 eV per atom on average, and a compound carries its elements' errors in proportion.", "The states at the Fermi level are averaged over about 0.1 eV.", "A label such as Sc1 counts that element's sites, in the structure's order.", "Our list of phases has no other structure of this formula, so none was compared."], "structure": {"cell": {"a": 3.832, "b": 6.484, "c": 12.781}, "sites": [["Sc", "2a", 0, 0, 0], ["Sc", "4j", 0.5, 0, 0.3726], ["Ni", "8l", 0, 0.3038, 0.3184], ["Ge", "4h", 0, 0.1966, 0.5], ["Si", "4i", 0, 0, 0.2193]], "relaxed_in": "r²SCAN", "before_relaxation": {"source": "a calculated one from the Open Quantum Materials Database", "space_group": "Immm", "cell": {"a": 3.851, "b": 6.529, "c": 12.857}, "sites": [["Sc", "2a", 0, 0, 0], ["Sc", "4j", 0.5, 0, 0.373], ["Ni", "8l", 0, 0.3037, 0.3189], ["Ge", "4h", 0, 0.1976, 0.5], ["Si", "4i", 0, 0, 0.2193]]}}, "values": {"formation_energy_eV_per_atom": -0.853, "energy_above_hull_meV_per_atom": 0, "cohesive_energy_eV_per_atom": 5.2, "band_gap_eV": 0.0, "states_at_fermi_level_per_eV_per_atom": 0.41, "unenhanced_sommerfeld_coefficient_mJ_per_K2_per_mol_of_atoms": 0.97, "density_g_per_cm3": 5.97, "volume_Å3_per_atom": 14.44, "magnetic_order": "none", "dimensions_of_bonding": 3, "is_polar": false, "nearest_neighbours_Å": {"Ni–Si": 2.34, "Ni–Ge": 2.42, "Sc–Si": 2.74, "Sc–Ge": 2.75}, "neighbours": {"Sc1": "4 Ge at 2.75 Å, 2 Si at 2.80 Å, 8 Ni at 3.27 Å and 4 Sc at 3.63 Å", "Sc2": "2 Si at 2.74 Å, 6 Ni (2 at 2.75 and 4 at 2.83 Å), 4 Ge at 2.82 Å and 3 Sc (1 at 3.26 and 2 at 3.63 Å) [2 more Si at 3.45 Å]", "Ni": "3 Si (1 at 2.34 and 2 at 2.35 Å), 1 Ge at 2.42 Å, 3 Ni (1 at 2.54 and 2 at 2.69 Å) and 3 Sc (1 at 2.75 and 2 at 2.83 Å)", "Ge": "2 Ni at 2.42 Å, 1 Ge at 2.55 Å and 6 Sc (2 at 2.75 and 4 at 2.82 Å)", "Si": "6 Ni (2 at 2.34 and 4 at 2.35 Å) and 3 Sc (2 at 2.74 and 1 at 2.80 Å)"}, "shortest_distances_of_other_pairs_Å": {"Ge–Si": 3.81, "Si–Si": 3.83}, "lowest_mixture_of_other_formulas": [{"formula": "ScNiGe", "space_group": "Pnma", "share_of_atoms": 0.545, "formation_energy_eV_per_atom": -0.849, "structure_is_from": "the Materials Project"}, {"formula": "ScNi2Si2", "space_group": "I4/mmm", "share_of_atoms": 0.455, "formation_energy_eV_per_atom": -0.806, "structure_is_from": "the Materials Project"}], "energy_above_that_mixture_meV_per_atom": -23}, "notes_on_the_results": {"notes": ["The formation energy is relative to hcp Sc (ferromagnetic in r²SCAN, unlike the real metal; the moments lower that metal by about 40 meV per Sc atom), ferromagnetic fcc Ni, diamond Ge and diamond Si.", "The relaxed crystal is itself among the listed phases, one from OQMD.", "No lower state came from starting with parallel or opposed spins."]}, "run_times": {"relaxation_and_ground_state": ["The learned potential PET-OMat, first guess at the structure, which DFT may not use (11 atoms): 7 s on 4 vCPUs (Intel Xeon).", "r²SCAN single point, 7 runs (11 atoms): from 10 s (192 k-points, light settings) to 26 s (192 k-points, spin-polarised, light settings) on 4 vCPUs (AMD EPYC), summing to 2.1 min.", "r²SCAN single point, 4 runs: from 10 s (11 atoms, 648 k-points) to 22 s (22 atoms, 96 k-points, spin-polarised, light settings) on 16 vCPUs (AMD EPYC), summing to 57 s.", "r²SCAN relaxation (11 atoms, 240 k-points, 5 steps): 11 s on 16 vCPUs (AMD EPYC).", "r²SCAN single point with band energies (11 atoms, 288 k-points, bands at 233 k-points): 10 s on 16 vCPUs (AMD EPYC).", "Together these used 30 vCPU-minutes."]}}